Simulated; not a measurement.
{"formula": "Nb12P7", "space_group": "P-6", "property": "relaxed structure and formation energy", "method": {"name": "r²SCAN", "program": "dft", "known_error": "On compounds other than oxides and halides in our tests, it missed measured formation enthalpies by 0.06 eV per atom and volumes by 1.6% on average. Its competing phases and elements may have used any of our builds. Put on one zero, their energies agreed within 0.13 meV per atom in nine of ten, but about one magnetic run in fifty ended in another state."}, "notes": ["A learned potential took the relaxation's first steps, and DFT finished it. No distortion of lower symmetry was looked for, except any that an order of spins or orbitals brings, so the crystal may be unstable against one.", "The hull is built from a list of measured and predicted phases of these elements, in the same method. Most of those were relaxed by a learned potential and then loosely by DFT, which in a few left the potential's cell as it was.", "In our tests the cohesive energies of 22 transition metals missed by 0.4 eV per atom on average, and a compound carries its elements' errors in proportion.", "The states at the Fermi level are averaged over about 0.1 eV.", "A label such as Nb1 counts that element's sites, in the structure's order.", "The formation energy is relative to bcc Nb and black P (measured enthalpies usually start from red P or else from white P, which lies higher).", "Our list of phases has no other structure of this formula, so none was compared."], "values": {"formation_energy_eV_per_atom": -0.963, "energy_above_hull_meV_per_atom": 14, "cohesive_energy_eV_per_atom": 6.27, "band_gap_eV": 0.0, "states_at_fermi_level_per_eV_per_atom": 0.32, "unenhanced_sommerfeld_coefficient_mJ_per_K2_per_mol_of_atoms": 0.75, "density_g_per_cm3": 7.4, "volume_Å3_per_atom": 15.72, "magnetic_order": "none", "dimensions_of_bonding": 3, "is_polar": false, "nearest_neighbours_Å": {"Nb–P": 2.5}, "neighbours": {"Nb1": "4 P (2 at 2.50, 1 at 2.60 and 1 at 2.61 Å) and 10 Nb at 2.88 to 3.43 Å", "Nb2": "5 P (4 at 2.53 and 1 at 2.61 Å) and 10 Nb at 3.11 to 3.43 Å", "Nb3": "5 P (2 at 2.63, 2 at 2.69 and 1 at 2.87 Å) and 11 Nb at 2.88 to 3.51 Å", "Nb4": "5 P (2 at 2.57, 2 at 2.62 and 1 at 2.76 Å) and 9 Nb at 2.89 to 3.51 Å", "P1": "9 Nb (3 at 2.61 and 6 at 2.63 Å)", "P2": "8 Nb at 2.57 to 2.69 Å", "P3": "8 Nb at 2.50 to 2.87 Å"}, "lowest_mixture_of_other_formulas": [{"formula": "Nb7P4", "space_group": "C2/m", "share_of_atoms": 0.579, "formation_energy_eV_per_atom": -0.972, "structure_is_from": "the Materials Project"}, {"formula": "Nb5P3", "space_group": "Pnma", "share_of_atoms": 0.421, "formation_energy_eV_per_atom": -0.985, "structure_is_from": "the Materials Project"}], "energy_above_that_mixture_meV_per_atom": 14}, "structure": {"cell": {"a": 10.024, "c": 3.433}, "sites": [["Nb", "3j", 0.0145, 0.2668, 0], ["Nb", "3j", 0.1318, 0.6288, 0], ["Nb", "3k", 0.2015, 0.1954, 0.5], ["Nb", "3k", 0.5187, 0.1376, 0.5], ["P", "1a", 0, 0, 0], ["P", "3j", 0.4377, 0.2823, 0], ["P", "3k", 0.1702, 0.4651, 0.5]], "relaxed_in": "r²SCAN", "before_relaxation": {"source": "a guess, made by putting other elements into another crystal's structure, and relaxing or resizing it with learned potentials", "space_group": "P-6", "cell": {"a": 10.011, "c": 3.45}, "sites": [["Nb", "3j", 0.0165, 0.2683, 0], ["Nb", "3j", 0.1307, 0.626, 0], ["Nb", "3k", 0.2037, 0.195, 0.5], ["Nb", "3k", 0.5199, 0.1362, 0.5], ["P", "1a", 0, 0, 0], ["P", "3j", 0.4384, 0.28, 0], ["P", "3k", 0.1716, 0.4633, 0.5]]}}, "notes_on_the_results": {"notes": ["Through its 4 P, Nb1 shares edges with 8 Nb, and corners with 13 Nb (Nb–P–Nb 87 to 139°). Through their 5 P, Nb2 and Nb4 each share edges with 10 Nb, and corners with 15 Nb (Nb–P–Nb 110 to 147°). Through its 5 P, Nb3 shares edges with 12 Nb, and corners with 13 Nb (Nb–P–Nb 110 to 147°).", "The relaxed crystal is itself among the listed phases, one built by analogy with a form of V₁₂P₇.", "No lower state came from starting with parallel spins."]}, "run_times": {"relaxation_and_ground_state": ["The learned potential PET-MAD, first guess at the structure, which DFT may not use (19 atoms): 16 s on 4 vCPUs (AMD EPYC).", "r²SCAN single point, 2 runs (19 atoms): 20 s (160 k-points, light settings) and 32 s (63 k-points, spin-polarised) on 4 vCPUs (AMD EPYC).", "r²SCAN single point, 3 runs (19 atoms): from 8 s to 15 s (both of those: 160 k-points, spin-polarised, light settings) on 16 vCPUs (AMD EPYC), summing to 33 s.", "r²SCAN relaxation (19 atoms, 176 k-points, 6 steps): 15 s on 16 vCPUs (AMD EPYC).", "r²SCAN single point with band energies (19 atoms, 192 k-points, bands at 122 k-points): 23 s on 16 vCPUs (AMD EPYC).", "Together these used 23 vCPU-minutes."]}}